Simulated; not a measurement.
{"formula": "Rb2MgHgF6", "space_group": "Fm-3m", "property": "spin–orbit splittings at the band edges", "method": {"name": "r²SCAN with spin–orbit coupling", "program": "dft", "known_error": "In our tests on 11 semiconductors with no atom heavier than tellurium, r²SCAN's split-off energies were typically 5% under the measured ones (in Carrier and Wei, arXiv:cond-mat/0403409), while its gaps are usually too narrow, and its spin splittings have had only one test against measurement (Sakano et al., arXiv:1205.3005)."}, "notes": ["The bands, and so the gap, were made self-consistent with spin–orbit coupling, with no atom moved.", "The crystal has an inversion, which with time reversal keeps every level twofold, so no band's spins are split.", "Coordinates of k are in the reciprocal axes of the conventional cell.", "The remaining notes are on the crystal's structure and ground state.", "The gap of a halide in r²SCAN is typically 25 to 35% too narrow, by our tests.", "With spin–orbit coupling a gap in r²SCAN is usually too narrow, so it needn't be nearer the real one than the gap without."], "values": {"r²SCAN_gap_without_the_coupling_eV": 3.78, "r²SCAN_gap_with_the_coupling_eV": 3.67, "valence_top_at": "near k = (0.83, 0, 0)", "conduction_bottom_at": "Γ", "valence_spin_splitting_meV": 0, "valence_spin_splitting_coefficient_α_eV_Å": 0, "conduction_spin_splitting_meV": 0, "conduction_spin_splitting_coefficient_α_eV_Å": 0}, "structure": {"cell": {"a": 8.562}, "sites": [["Rb", "8c", 0.25, 0.25, 0.25], ["Mg", "4a", 0, 0, 0], ["Hg", "4b", 0.5, 0.5, 0.5], ["F", "24e", 0.2323, 0, 0]], "relaxed_in": "r²SCAN", "starting_structure": "a calculated one from the Alexandria database"}, "ground_state": {"method": "r²SCAN", "program": "dft", "energy_above_hull_meV_per_atom": 0, "magnetic_order": "none"}, "notes_on_the_results": {"notes": ["Without the coupling, neither edge is a threefold level that lies clear of the other bands, so no split-off energy is given."]}, "run_times": {"this_property": ["r²SCAN+SOC single point with band energies (10 atoms, 4×4×4 k-mesh, with a search for the band edges over many further k-points): 10 s on 16 vCPUs (Intel Xeon)."]}}